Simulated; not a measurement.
{"formula": "LaPd2In5", "space_group": "Immm", "property": "plasma frequency and Fermi velocity", "method": {"name": "r²SCAN", "program": "The DFT code and BoltzTraP2 26.3.1", "known_error": "In our tests on 28 metals, its plasma frequencies missed the measured ones by 13% in the median and were mostly too high, most of all in the magnets Fe and FeSn, at 1.7 and 2.6 times the measured."}, "notes": ["BoltzTraP2 interpolated the bands from 524 irreducible k-points. The sums over the Fermi surface are at 300 K, without spin–orbit coupling. The plasma frequency is Drude's, unscreened. All electrons are taken to have one mean free path λ, which isn't calculated. Correlations that make electrons heavier are left out."], "values": {"plasma_frequency_eV": 4.52, "rms_fermi_velocity_1e5_m_per_s": 7.05, "resistivity_times_mean_free_path_1e-16_ohm_m2": 18.4, "lowest_plasma_frequency_eV": 3.87, "highest_plasma_frequency_eV": 4.92, "resistivity_times_mean_free_path_along_best_axis_1e-16_ohm_m2": 16.3, "resistivity_times_mean_free_path_along_worst_axis_1e-16_ohm_m2": 22.7}, "structure": {"cell": {"a": 4.348, "b": 8.016, "c": 10.564}, "sites": [["La", "2a", 0, 0, 0], ["Pd", "4j", 0.5, 0, 0.2485], ["In", "2d", 0.5, 0, 0.5], ["In", "8l", 0, 0.1929, 0.3488]], "relaxed_in": "r²SCAN", "starting_structure": "a calculated one from the Open Quantum Materials Database"}, "ground_state": {"method": "r²SCAN", "program": "dft", "energy_above_hull_meV_per_atom": 46, "magnetic_order": "none"}, "notes_on_the_results": {"notes": ["The plasma frequency is 4.92 eV along a, 4.70 along c and 3.87 along b, with a root mean square of 4.52. On their own k-mesh, these sums have 0.36 states per eV and atom at the Fermi level.", "The resistivity times λ is 16.3 × 10⁻¹⁶ Ω m² along a, 17.5 along c and 22.7 along b, with a harmonic mean of 18.4."]}, "run_times": {"this_property": ["r²SCAN single point with band energies (8 atoms, 288 k-points, bands at 78 k-points): 23 s on 4 vCPUs (Intel Xeon).", "r²SCAN single point with band energies, 4 runs (8 atoms, 288 k-points): from 12 s (bands at 192 k-points) to 18 s (bands at 524 k-points) on 16 vCPUs (AMD EPYC), summing to 60 s.", "BoltzTraP2, band interpolation and Boltzmann transport, 3 runs (8 atoms, 5 bands): from 7 s (78 irreducible k-points) to 9 s (192 irreducible k-points) on 4 vCPUs (AMD EPYC), summing to 23 s.", "Together these used 19 vCPU-minutes."]}}